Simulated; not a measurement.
{"formula": "YPtGa4", "space_group": "P-1", "property": "Bader charges", "method": {"name": "r²SCAN, with Bader's analysis of the density", "program": "our DFT code", "known_error": "In our tests on over 100 crystals, our DFT code's and VASP's mean charges of an element differed by 0.01 e in the median, and by about 0.3 e at most, in perchlorates, where our DFT code's match a calculation with all the electrons."}, "notes": ["Sites are numbered by element in the order of the structure's list, and are given only where an element's atoms differ by 0.05 e or more.", "A Bader charge is not an oxidation state: in a salt it's usually smaller, and in an alloy it also counts how the atoms share the space.", "Our own script averages the atoms' charges, and gives any maximum of the density on a bond between two like atoms of a non-metal or metalloid to those atoms.", "Electrons between the atoms, as in an electride, count as an atom's unless the density has a maximum there.", "The values leave out spin–orbit coupling."], "caution": "The crystal's structure or ground state is in some doubt; see the notes after the results.", "structure": {"cell": {"a": 4.278, "b": 6.732, "c": 7.668, "alpha": 93.65, "beta": 94.57, "gamma": 93.48}, "sites": [["Y", "2i", 0.0169, 0.3299, 0.6827], ["Pt", "1a", 0, 0, 0], ["Pt", "1f", 0.5, 0, 0.5], ["Ga", "2i", 0.0334, 0.8596, 0.6824], ["Ga", "2i", 0.2555, 0.3829, 0.0584], ["Ga", "2i", 0.4793, 0.3566, 0.3852], ["Ga", "2i", 0.4936, 0.8965, 0.1496]], "relaxed_in": "r²SCAN", "starting_structure": "a calculated one from the Alexandria database"}, "values": {"mean_charges_e": {"Y": 1.61, "Pt": -1.37, "Ga": -0.06}, "charges_of_unlike_sites_e": {"Ga1": 0.17, "Ga2": -0.15, "Ga3": -0.43, "Ga4": 0.17}, "mean_basin_volumes_Å3": {"Y": 15.7, "Pt": 23.1, "Ga": 17.7}}, "ground_state": {"method": "r²SCAN", "program": "our DFT code", "energy_above_hull_meV_per_atom": 95, "magnetic_order": "none"}, "notes_on_the_results": {"notes": ["The remaining notes are on the crystal's structure and ground state.", "Another structure of this formula, one built by analogy with a form of YNiGa₄, in space group Cmcm, lies 79 meV per atom below the crystal."]}, "run_times": {"this_property": ["Our DFT code, r²SCAN single point with Bader charges (12 atoms, 432 k-points): 42 s on 16 vCPUs (Intel Xeon)."]}}